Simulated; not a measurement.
{"formula": "CuPdSbS3", "space_group": "P2_12_12_1", "property": "point defect", "of": {"defect": "Cu vacancy"}, "method": {"name": "r²SCAN supercell at one k-point, searched from several starting structures in PBEsol, corrected for its size, and set against HSE06's band edges", "program": "VASP 6.6.1, with our DFT code for the band edges and the permittivity, and pydefect 0.10.1 for the correction"}, "notes": ["Charges from +1 to −1 were calculated, in a supercell of 96 atoms whose images lie 12.6 Å apart. There, at one mean-value k-point, away from Γ, VASP relaxed six defect structures with PBEsol, and then, with r²SCAN, the best at each charge that the defect held. A relaxation stops, often at its first step in the second functional, once it is predicted to gain under 4 meV more in the first or 8 meV in the second, and that gain is counted. One that runs out of steps may have up to 50 meV left. The size correction (after Kumagai and Oba) uses a static permittivity of 20 to 29 by axis.", "This method can miss carriers that trap themselves on low-spin Co in its oxides, so it may miss one on Pd here, and a shallow level may in truth be deep.", "The remaining notes are on the crystal's structure and ground state.", "r²SCAN puts Cu's and Ag's filled d levels too high, so such a compound's gap is typically 0.6 to 1.1 eV too narrow, and can close."], "values": {"host_band_gap_eV": 1.34, "stable_charges": [0, -1], "transition_levels": [{"charges": "0/-1", "above_valence_band_eV": 0.03, "below_conduction_band_eV": 1.32, "kind": "shallow acceptor"}], "formation_energy_with_fermi_level_at_valence_band_top_eV": {"0": 0.93, "-1": 0.95}, "formation_energy_with_fermi_level_in_mid_gap_eV": 0.28, "growth_for_these_energies": {"favours_the_defect": "most", "chemical_potentials_from_elements_at_0_K_eV": {"Cu": -0.68}, "in_equilibrium_with": ["solid PdSb₂S₄ (structure by analogy)", "solid PdS₂ from the Materials Project"]}, "opposite_growth": {"chemical_potentials_from_elements_at_0_K_eV": {"Cu": -0.13}, "in_equilibrium_with": ["solid PdS from the Materials Project", "solid Cu₉Sb₄S₁₂ (structure by analogy)", "solid PdSbS from the Materials Project"], "adds_to_formation_energy_eV": 0.55}}, "structure": {"cell": {"a": 5.013, "b": 7.557, "c": 12.714}, "sites": [["Cu", "4a", 0.0266, 0.1184, 0.4361], ["Pd", "4a", 0.0059, 0.6303, 0.7508], ["Sb", "4a", 0.0417, 0.1241, 0.1278], ["S", "4a", 0.2203, 0.1284, 0.9134], ["S", "4a", 0.2284, 0.6295, 0.9161], ["S", "4a", 0.2491, 0.379, 0.7054]], "relaxed_in": "r²SCAN", "starting_structure": "a calculated one from the Open Quantum Materials Database"}, "ground_state": {"method": "r²SCAN", "program": "our DFT code", "energy_above_hull_meV_per_atom": 0, "magnetic_order": "none"}, "notes_on_the_results": {"notes": ["Aligned by the mean electrostatic potential, HSE06's valence-band top lies 0.50 eV below r²SCAN's, and its conduction-band bottom 0.15 eV above r²SCAN's, whose gap is 0.70 eV with the supercell's settings. These values leave out spin–orbit coupling, which narrows the ground state's gap by 0.03 eV. Unless it is said below, a deep level stays put while those edges move, so its depth changes by that edge's shift.", "The level (0/−1) is shallow: no deeper state of its hole was found by a search that began in PBEsol, and a hydrogen-like model with a calculated band mass of 1 free-electron masses binds it by roughly 0.026 eV.", "At a charge of −1, its 4 nearest S (at first 2.28 Å away) move by under 0.05 Å on average.", "With the Fermi level less than 0.39 eV below the conduction-band bottom its energy is below zero, so it would form until it had pushed the Fermi level back."], "on_the_method": {"known_error": "This sort of defect wasn't checked systematically, but donors' levels deeper than 0.1 eV were 0.4 eV from measured ones on average, and anion vacancies' 0.6 eV; formation energies were 0.5 eV off for Schottky and Frenkel pairs, nearly all in halides, and a like calculation of neutral oxygen vacancies was 0.8 eV off."}}, "run_times": {"this_property": ["Our DFT code, r²SCAN single point (24 atoms, 24 k-points): 25 s on 4 vCPUs (Intel Xeon 6975P-C).", "Our DFT code, HSE06 single point with band energies (24 atoms, 54 k-points, bands at 3 k-points): 5.2 min on 32 vCPUs (Intel Xeon).", "Our DFT code, r²SCAN single point with band energies (24 atoms, 48 k-points, bands at 4 k-points): 47 s on 4 vCPUs (Intel Xeon).", "Our DFT code, r²SCAN DFPT Γ-point phonons, permittivity and Born charges with their ground state (24 atoms, 96 k-points, further k-points of its own for the field's response): 9.1 min on 16 vCPUs (Intel Xeon).", "pydefect, finite-size charge corrections, 5 runs: 2 to 3 s each on 4 vCPUs (AMD EPYC), summing to 11 s.", "Its runs, timed or not, include those on the perfect crystal, and any on an element, but not those behind its hull of competing phases."]}}